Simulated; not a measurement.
{"formula": "MgB9N", "space_group": "R-3m", "property": "vacancy", "of": {"defect": "B vacancy", "site": ["B", "18h", 0.1059, 0.8941, 0.5361], "charge": 0}, "method": {"name": "r²SCAN supercell, relaxed in a fixed cell", "program": "dft", "known_error": "In 25 pure metals the vacancy's energy was 0.3 eV from the measured one on average and up to 1.1 eV off, and five vacancies other than O's in compounds with a gap were 0.2 to 1.1 eV too low; no alloy or metallic compound was checked, and of magnetic compounds only two oxides, whose O vacancies were 0.3 and 0.9 eV too high."}, "notes": ["It is in a supercell of 132 atoms that repeats every 10.7 Å.", "In the compound the chemical potential of B is at most its element's, and wherever it is lower, the vacancy costs less by as much.", "Only the neutral defect was calculated, though in a crystal with a gap a charged one may cost less.", "An element's sites are numbered in the order in which the structure lists them.", "The remaining notes are on the crystal's structure and ground state.", "The gap in r²SCAN is typically 20 to 30% too narrow, by our tests."], "values": {"formation_energy_with_its_atom_put_in_its_element_eV": 4.19, "the_same_with_no_atom_moved_eV": 4.8, "element_as": "α-rhombohedral B (space group R-3m)", "change_of_net_moment_muB": 1.0}, "structure": {"cell": {"a": 5.478, "c": 19.987}, "sites": [["Mg", "6c", 0, 0, 0.1959], ["B", "18h", 0.1059, 0.8941, 0.5361], ["B", "18h", 0.1078, 0.8922, 0.0676], ["B", "18h", 0.1562, 0.8438, 0.6827], ["N", "6c", 0, 0, 0.3004]], "relaxed_in": "r²SCAN", "starting_structure": "a measured one from the Crystallography Open Database"}, "ground_state": {"method": "r²SCAN", "program": "dft", "energy_above_hull_meV_per_atom": 0, "magnetic_order": "none"}, "notes_on_the_results": {"notes": ["Of the sites that DFT relaxed, the cheapest is B1.", "Relaxing moves the nearest atoms: 5 B by between 0.07 Å inwards and 0.08 Å outwards.", "The crystal's gap in r²SCAN is 1.89 eV, and the vacancy leaves 1.0 empty states in it, about 1.0 eV above the valence band, and 2.0 empty states in it, about 1.4 eV above the valence band. Its filled levels lie up to about 0.3 eV above the valence band.", "A learned potential (PET-OMat) gave DFT its first guess, and found no other low minimum by pushing the atoms around this vacancy. Further sites were relaxed only with that potential, which puts B2 and B3 higher, though it can misrank them."]}, "run_times": {"this_property": ["The learned potential PET-OMat, relaxations of a supercell with a vacancy (131 atoms, 3 defect positions): 95 s on 16 vCPUs (AMD EPYC).", "r²SCAN relaxation in a fixed cell, 3 runs (8 k-points): from 89 s (132 atoms, 4 steps) to 4.3 min (131 atoms, 6 steps) on 16 vCPUs, summing to 10 min.", "r²SCAN single point, 4 runs (131 atoms, spin-polarised): from 58 s (8 k-points) to 4.3 min (18 k-points) on 16 vCPUs, summing to 10 min.", "r²SCAN single point, 2 runs (22 atoms): 6 s (108 k-points) and 10 s (48 k-points) on 4 vCPUs (AMD EPYC).", "Together these used 5.8 vCPU-hours.", "Its runs, timed or not, include those on the perfect crystal, but not any shared ones behind its element's energy."]}}